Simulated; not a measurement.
{"fragment": "CH3CCH", "formula": "C3H4", "face": "θ-CuAl₂(101)", "about": "Part of a network of reactions for the thermal atomic layer deposition of CuAl2 on itself. The slab was cut from the crystal at rev-vdW-DF2's lattice (a = 6.044, c = 4.870 Å), and is 6.3 Å thick, with its lowest 42% of atoms held and Al and Cu outermost. In rev-vdW-DF2 its surface energy is 20% above that of the lowest face that was tried, (001), at chemical potentials midway between those of the film's equilibria with its two neighbouring solids. In rev-vdW-DF2's tests of this slab with Cl, CO and an adatom, a finer k-mesh than the energies' moved an energy of adsorption by up to 0.03 eV (2.5%), a wider cell (where the site was the same) by 0.01 eV (1.1%), and more held layers by 0.11 eV (10.4%), where the percentages are of those energies' mean size. By rev-vdW-DF2's static energies this ending would take up more Al even at the film's Al-poor limit, so a lone fragment here binds to a face that would probably be partly covered. The film is taken to be this form of the crystal, though it may grow in another, or be amorphous.", "method": "Plane-wave PAW DFT. rev-vdW-DF2 made the structures and vibrations, from starts that learned potentials proposed, and r²SCAN+rVV10, optB88-vdW and RPBE are single points on those structures. optB88-vdW is close kin to rev-vdW-DF2, so their agreement shows little, and RPBE has no dispersion, so it binds large fragments too weakly. A star marks what is adsorbed. Each fragment is alone in its cell on a clean face, where a film that grows is crowded and rough. Energies are electronic, with no zero-point energy unless they say so. The slab is Al48Cu24, with its lowest 30 atoms held, in a cell of 1.41 nm² by 22.5 Å, with a dipole correction. Its k-mesh is 2×2 shifted for structures and 3×3 shifted for energies, which are extrapolated from a Gaussian smearing of 0.2 eV. Each energy had a search for lower electronic states. rev-vdW-DF2's also tested for a magnet, and the other methods have spin only where it found one. Free molecules and solids were relaxed in rev-vdW-DF2 too, in cells and meshes of their own, and each method has one cutoff for them and the slab. Atoms count as bonded within 1.22 times the sum of their covalent radii plus 0.1 Å, and hollows of different stacking aren't told apart. Wavenumbers are with the slab held still, so by the reduced mass the stretch of a bond to one of its atoms is too low, by up to about half where that atom is much the lighter.", "search": "The learned potential PET-MAD relaxed 112 starts, which were made by docking it at random sites. It then tried 64 changes to the lowest. Another learned potential relaxed 144 more starts. DFT relaxed 3 of the proposed structures.", "known_errors": ["Against 9 binding energies of H, O and small molecules on Ru, Rh and Ir, derived from measurements, the mean absolute error was 0.33 eV (29% of the mean size) in rev-vdW-DF2, 0.49 (43%) in r²SCAN+rVV10, 0.33 (29%) in optB88-vdW and 0.29 (25%) in RPBE. In rev-vdW-DF2, all of them were too strong. RPBE's error is mostly that of NH₃ and two alkanes, which it binds too weakly or not at all. In rev-vdW-DF2, 7 differences between them of over 0.2 eV (0.61 on average) were 25% off, and 100% had the right sign. So rev-vdW-DF2 missed our pass mark (0.2 eV and 25%, with differences under 50% off and 85% right in sign). Trends between faces are barely tested. No measured case had a halogen, a precursor or a large ligand, or was on Mo or a compound.", "A random 75 early fragments were searched again, about three times as hard and from another seed. In rev-vdW-DF2 that found a state over 0.1 eV lower (3% of a mean formation energy) in 6 of them, by at most 0.8 eV. The larger ones among them had had about 50 to 65 starts on PET-MAD, where later ones have 112."], "adsorption_energy_eV": {"reaction": "CH3CCH(g) → CH3CCH*", "rev-vdW-DF2": -1.93, "r²SCAN+rVV10": -2.13, "optB88-vdW": -1.95, "RPBE": -1.22, "range": "0.91 eV, 50% of their mean size (0.20 eV without RPBE)", "signs": "agree"}, "formation_energy_eV": {"reaction": "3 CH4(g) → CH3CCH* + 4 H2(g)", "rev-vdW-DF2": 2.91, "r²SCAN+rVV10": 3.18, "optB88-vdW": 2.82, "RPBE": 3.75, "range": "0.93 eV, 29% of their mean size (0.36 eV without RPBE)", "signs": "agree"}, "desorption": {"about": "Whole, by detailed balance with an ideal gas, assuming that every collision sticks with no barrier, on 15 sites a nm². It may react sooner. The adsorbate's atoms vibrate harmonically on a rigid slab, with imaginary modes and those under 50 cm⁻¹ raised to that, which understates the entropy of what is loosely bound.", "°C": [200, 300, 400], "rev-vdW-DF2_zero_point_change_on_adsorbing_eV": 0.06, "free_energy_of_adsorption_at_10_Pa_eV": {"rev-vdW-DF2": [-0.62, -0.36, -0.1], "r²SCAN+rVV10": [-0.83, -0.56, -0.3], "optB88-vdW": [-0.65, -0.39, -0.12], "RPBE": [0.09, 0.35, 0.61]}, "log10_rate_constant_per_s": {"rev-vdW-DF2": [-2.5, 0.9, 3.3], "r²SCAN+rVV10": [-4.7, -0.9, 1.8], "optB88-vdW": [-2.8, 0.7, 3.1], "RPBE": [5.0, 7.2, 8.6], "range": [9.7, 8.1, 6.8], "range_without_RPBE": [2.2, 1.8, 1.5]}}, "in_rev-vdW-DF2": {"bonded": "C to 1 Al and 1 Cu (×2)", "bonds_to_the_slab_Å": {"C1–Al(s)": [2.01], "C1–Cu(s)": [2.15], "C3–Al(s)": [2.0], "C3–Cu(s)": [2.23]}, "own_bonds_Å": {"C1–H2": 1.11, "C1–C3": 1.38, "C3–C4": 1.51, "C4–H5": 1.1, "C4–H6": 1.1, "C4–H7": 1.1}, "bader_charge_e": -1.4, "bader_charges_e": {"C1": -0.74, "H2": 0.01, "C3": -0.71, "C4": 0.02, "H5": 0.0, "H6": 0.02, "H7": 0.0}, "work_function_eV": {"clean": 4.6, "with_it": 4.42}, "d_band_centre_of_the_bonded_atoms_when_clean_eV": -3.3, "largest_move_of_a_slab_atom_Å": 0.29, "wavenumbers_cm-1": "84 120 174 246 274 367 400 603 829 929 994 1027 1162 1340 1375 1417 1433 2907 2910 2970 2982", "poses_and_their_eV_above_it_on_the_structures_mesh": [["C to 1 Al and 1 Cu (×2)", 0.0], ["C to 1 Al and 1 Cu (×2)", 0.02], ["C to 1 Al and 1 Cu (×2)", 0.23]], "structure_Å": "C1 0.00 0.00 1.23; H2 0.55 -0.46 2.07; C3 -1.35 0.25 1.41; C4 -2.07 -0.07 2.69; H5 -1.48 -0.74 3.34; H6 -2.28 0.85 3.25; H7 -3.05 -0.54 2.50; Al(s) 1.01 0.54 -0.42; Cu(s) -1.00 -1.24 -0.22; Al(s) -2.28 1.18 -0.09"}, "run_times": ["a search for a fragment's poses with the learned potential PET-MAD (79 atoms): 415 s on 16 vCPUs (AMD EPYC).", "relaxations with a learned potential, and not DFT (79 atoms): 18 s on one shared H100.", "rev-vdW-DF2 relaxation of a slab, 4 runs (72 to 79 atoms): 47 to 219 s each on 16 vCPUs (AMD EPYC, Intel Xeon).", "rev-vdW-DF2 single point on a slab, with a search for lower electronic states, 3 runs (72 to 79 atoms): 18 to 276 s each on 16 vCPUs (AMD EPYC, Intel Xeon).", "r²SCAN+rVV10 single point on a slab, with a search for lower electronic states, 2 runs (72 to 79 atoms): 152 to 243 s each on 16 vCPUs (Intel Xeon).", "optB88-vdW single point on a slab, with a search for lower electronic states, 2 runs (72 to 79 atoms): 28 to 63 s each on 16 vCPUs (AMD EPYC).", "RPBE single point on a slab, with a search for lower electronic states, 2 runs (72 to 79 atoms): 21 to 41 s each on 16 vCPUs (AMD EPYC).", "rev-vdW-DF2 force constants of an adsorbate by finite differences in the DFT code, 2 runs (79 atoms): 245 to 312 s each on 16 vCPUs (AMD EPYC, Intel Xeon)."]}